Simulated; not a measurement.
{"fragment": "CH3CH2CH2C", "formula": "C4H7", "face": "RhAl(110)", "about": "Part of a network of reactions for the thermal atomic layer deposition of RhAl on itself. The slab was cut from the crystal at rev-vdW-DF2's lattice (a = 2.990 Å), and is 6.4 Å thick, with its lowest 50% of atoms held and Al and Rh outermost. In rev-vdW-DF2 it had the lowest surface energy of 8 endings of 5 low-index faces that aren't polar, each in its smallest cell, at chemical potentials midway between those of the film's equilibria with its two neighbouring solids. In rev-vdW-DF2's tests of this slab with Cl, CO and an adatom, a finer k-mesh than the energies' moved an energy of adsorption by up to 0.04 eV (2.3%), a wider cell (where the site was the same) by 0.009 eV (0.5%), and more held layers by 0.06 eV (3.7%), where the percentages are of those energies' mean size.", "method": "Plane-wave PAW DFT. rev-vdW-DF2 made the structures and vibrations, from starts that learned potentials proposed, and r²SCAN+rVV10, optB88-vdW and RPBE are single points on those structures. optB88-vdW is close kin to rev-vdW-DF2, so their agreement shows little, and RPBE has no dispersion, so it binds large fragments too weakly. A star marks what is adsorbed. Each fragment is alone in its cell on a clean face, where a film that grows is crowded and rough. Energies are electronic, with no zero-point energy unless they say so. The slab is Al32Rh32, with its lowest 32 atoms held, in a cell of 1.01 nm² by 25 Å, with a dipole correction. Its k-mesh is 2×2 shifted for structures and 3×3 for energies, which are extrapolated from a Gaussian smearing of 0.2 eV. Each energy had a search for lower electronic states. rev-vdW-DF2's also tested for a magnet, and the other methods have spin only where it found one. Free molecules and solids were relaxed in rev-vdW-DF2 too, in cells and meshes of their own, and each method has one cutoff for them and the slab. Atoms count as bonded within 1.22 times the sum of their covalent radii plus 0.1 Å, and hollows of different stacking aren't told apart. Wavenumbers are with the slab held still, so by the reduced mass the stretch of a bond to one of its atoms is too low, by up to about half where that atom is much the lighter.", "search": "The learned potential PET-MAD relaxed 112 starts, which were made by docking it at random sites. It then tried 64 changes to the lowest. Another learned potential relaxed 144 more starts. DFT relaxed 5 of the proposed structures.", "known_errors": ["Against 9 binding energies of H, O and small molecules on Ru, Rh and Ir, derived from measurements, the mean absolute error was 0.33 eV (29% of the mean size) in rev-vdW-DF2, 0.49 (43%) in r²SCAN+rVV10, 0.33 (29%) in optB88-vdW and 0.29 (25%) in RPBE. In rev-vdW-DF2, all of them were too strong. RPBE's error is mostly that of NH₃ and two alkanes, which it binds too weakly or not at all. In rev-vdW-DF2, 7 differences between them of over 0.2 eV (0.61 on average) were 25% off, and 100% had the right sign. So rev-vdW-DF2 missed our pass mark (0.2 eV and 25%, with differences under 50% off and 85% right in sign). Trends between faces are barely tested. No measured case had a halogen, a precursor or a large ligand, or was on Mo or a compound.", "A random 75 early fragments were searched again, about three times as hard and from another seed. In rev-vdW-DF2 that found a state over 0.1 eV lower (3% of a mean formation energy) in 6 of them, by at most 0.8 eV. The larger ones among them had had about 50 to 65 starts on PET-MAD, where later ones have 112."], "first_starts_that_became_something_else_on_PET-MAD": {"CH3CH2CCH* + H*": 3, "CH3CH2CHCH*": 2}, "formation_energy_eV": {"reaction": "4 CH4(g) → CH3CH2CH2C* + 4.5 H2(g)", "rev-vdW-DF2": 3.3, "r²SCAN+rVV10": 3.64, "optB88-vdW": 3.34, "RPBE": 4.35, "range": "1.05 eV, 29% of their mean size (0.34 eV without RPBE)", "signs": "agree"}, "in_rev-vdW-DF2": {"bonded": "C to 2 Rh", "bonds_to_the_slab_Å": {"C1–Rh(s)": [1.96, 1.97]}, "own_bonds_Å": {"C1–C2": 1.48, "C2–C5": 1.54, "C5–C8": 1.53}, "bader_charge_e": -0.37, "bader_charges_e": {"C1": -0.51, "C2": 0.03, "C5": 0.06, "C8": 0.03}, "work_function_eV": {"clean": 5.05, "with_it": 4.5}, "d_band_centre_of_the_bonded_atoms_when_clean_eV": -1.61, "largest_move_of_a_slab_atom_Å": 0.16, "wavenumbers_cm-1": "22i 57 62 90 202 240 248 264 454 585 688 807 867 1010 1021 1060 1101 1190 1236 1268 1310 1352 1366 1431 1448 1454 2861 2902 2933 2940 2969 3003 3014", "poses_and_their_eV_above_it_on_the_structures_mesh": [["C to 2 Rh", 0.0], ["C to 2 Al and 2 Rh", 0.13]], "structure_Å": "C1 0.00 0.00 1.33; C2 0.02 0.00 2.80; H3 -1.01 -0.23 3.17; H4 0.62 -0.88 3.11; C5 0.56 1.27 3.48; H6 1.57 1.47 3.09; H7 -0.06 2.12 3.17; C8 0.57 1.14 5.00; H9 0.95 2.06 5.46; H10 1.21 0.31 5.33; H11 -0.44 0.97 5.40; Rh(s) 0.81 1.12 -0.07; Rh(s) -0.79 -1.15 -0.06"}, "run_times": ["a search for a fragment's poses with the learned potential PET-MAD (75 atoms): 374 s on 16 vCPUs (AMD EPYC).", "relaxations with a learned potential, and not DFT (75 atoms): 28 s on one shared H100.", "rev-vdW-DF2 relaxation of a slab, 6 runs (64 to 75 atoms): 21 to 399 s each on 16 vCPUs (AMD EPYC, Intel Xeon).", "rev-vdW-DF2 single point on a slab, with a search for lower electronic states, 3 runs (64 to 75 atoms): 12 to 167 s each on 16 vCPUs (AMD EPYC).", "r²SCAN+rVV10 single point on a slab, with a search for lower electronic states, 2 runs (64 to 75 atoms): 72 to 134 s each on 16 vCPUs (AMD EPYC, Intel Xeon).", "optB88-vdW single point on a slab, with a search for lower electronic states, 2 runs (64 to 75 atoms): 21 to 34 s each on 16 vCPUs (AMD EPYC).", "RPBE single point on a slab, with a search for lower electronic states, 2 runs (64 to 75 atoms): 18 to 23 s each on 16 vCPUs (AMD EPYC).", "rev-vdW-DF2 force constants of an adsorbate by finite differences in the DFT code, 2 runs (75 atoms): 518 to 997 s each on 16 vCPUs (AMD EPYC, Intel Xeon)."]}